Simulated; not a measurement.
{"formula": "TiFe2Co5", "space_group": "I4/mmm", "property": "optical response and colour of a metal", "method": {"name": "r²SCAN", "program": "dft", "known_error": "In our tests on 21 metals, its reflectance near 633 nm missed the measured one by 4 percentage points in the median, but by 19 to 28 in copper, TiN and AuAl₂, and in an earlier test by 38 in VN."}, "notes": ["The spectrum is that of independent particles, without local fields or spin–orbit coupling. The free electrons' damping isn't calculated, but taken as 0.1 eV. The transitions between bands are smeared by 0.1 eV, and their lifetimes, which would smooth peaks and dips, are left out.", "A reflectance is a flat surface's at normal incidence, and the colour is that of its mirror reflection in daylight. They and ε are means over polarisations. The film is free-standing and has that mean ε, and the sunlight is AM1.5G. The sphere is far smaller than the wavelength, and a value for a range is a mean over photon energy.", "These are the figures of the magnetic order that is given, and can change much with that order. The plasma energy and colour can be far off if the moments are false.", "The lowest plasmon is taken as the first energy at which ε₁ rises through zero with an ε₂ under 2, or under 5 if that zero is sharp. The strongest peak of energy loss can lie far higher. Over 8 eV ε₁ often grazes zero, so the plasmon can be many eV wide, and another zero could have counted. Its energy hasn't been tested against measurement.", "The remaining notes are on the crystal's structure and ground state.", "r²SCAN puts the magnetic metals Cr, Fe and Co too low in energy beside many of their compounds, so one that has been made can seem unstable, most of all where that element is among its competing phases.", "r²SCAN can give a metal moments that are too large, or that the real one lacks, and can choose the wrong order."], "values": {"unscreened_plasma_energy_of_free_electrons_eV": 4.23, "least_unscreened_plasma_energy_over_polarisations_eV": 3.51, "polarisation_of_plasmon_and_onset": "across c", "lowest_plasmon_eV": 15.26, "interband_onset_eV": null, "reflectance_percent": {"450 nm": 60, "550 nm": 56, "633 nm": 53, "650 nm": 53}, "permittivity_at_633_nm": {"ε1": 9.6, "ε2": 26}, "interband_ε2": {"0.5 eV": 49, "0.75 eV": 29, "1 eV": 33, "1.25 eV": 26, "1.5 eV": 23, "2 eV": 25, "3 eV": 26, "5 eV": 5.5}, "colour_CIELAB": {"L*": 79, "a*": 0, "b*": -4, "C*": 4}, "sunlight_absorbed_by_an_opaque_piece_percent": 41, "daylight_through_a_10_nm_film_percent": 15, "width_of_hyperbolic_range_eV": 0.0, "absorption_of_a_small_sphere_in_water_um2_per_um3": {"400 to 700 nm": 8.5, "700 to 1350 nm": 5.0}, "mean_interband_ε2_from_800_to_2500_nm": 30}, "structure": {"cell": {"a": 3.993, "c": 11.776}, "sites": [["Ti", "2a", 0, 0, 0], ["Fe", "4e", 0, 0, 0.2525], ["Co", "2b", 0, 0, 0.5], ["Co", "8g", 0, 0.5, 0.1304]], "relaxed_in": "r²SCAN", "starting_structure": "a calculated one from the Alexandria database"}, "ground_state": {"method": "r²SCAN", "program": "dft", "energy_above_hull_meV_per_atom": 46, "magnetic_order": "ferrimagnetic"}, "notes_on_the_results": {"notes": ["The free electrons' plasma energy is 4.23 eV (4.5 across c and 3.5 along c). The plasmon is given for light polarised across c, where the crystal conducts best. That polarisation's ε₁ first rises through zero at 1.35 eV, but with an ε₂ of 20 that is too damped to count as a plasmon. The lowest zero that is sharp, or has little loss, is the plasmon at 15.26 eV.", "Up to 8 eV, the mean ε₂ of the transitions between bands has local peaks of 31 at 2.8 eV and 6.1 at 7.4 eV. For light polarised across c, the ε₂ of the transitions between bands is already over 1 at 0.3 eV, the lowest energy that is looked at, so no onset is given. A clear window, in which it stays under 1 just above the plasmon, is looked for only where the plasmon lies under 5 eV.", "The absorption of a small sphere of it in water has no strong, clear peak between 0.5 and 5 eV, but rises to 83 μm² per μm³ by 5 eV. The sphere's plasmon needs ε₁ near −3.5 and a small ε₂.", "From 0.67 eV to 1.35 eV, ε₁ is negative for one polarisation and positive for another, and that is the widest of several such stretches. But to count as hyperbolic it has to be larger in size than ε₂ in both, and no such range is 0.05 eV wide. Within that stretch it comes nearest at 0.87 eV, where ε is −12 + 30i across c and 15 + 39i along c."]}, "run_times": {"this_property": ["r²SCAN single point with independent-particle optics (8 atoms, 972 k-points, 486-point k-mesh for the optics, 146 bands, k·p interpolation between the k-points, spin-polarised): 3.9 min on 4 vCPUs (Intel Xeon)."]}}